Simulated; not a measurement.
{"formula": "BaPa4O10", "space_group": "I4/mmm", "property": "magnetic ground state among collinear orders", "method": {"name": "r²SCAN", "program": "dft", "known_error": "On compounds of Ce, Yb and the actinides in our tests, it told rightly whether a magnet has a net moment or is an antiferromagnet in 29 of 41, and gave moments to 30 of 43 that have no magnetic order. Its competing phases and elements may have used any of our builds. Put on one zero, their energies agreed within 0.13 meV per atom in nine of ten, but about one magnetic run in fifty ended in another state."}, "notes": ["The moments are spins alone, and a site's is that within a sphere whose radius is about 0.4 of its atom's shortest bond.", "A label such as Pa1 counts that element's sites, in the structure's order.", "The values with spin–orbit coupling rest on a further run, with no atom moved and the spins started along c. All the others leave it out.", "The polarisation is averaged over about 0.1 eV.", "Few compounds of Pa have been made, so a missing competing phase is likelier than usual.", "A partly filled 5f shell has several states in r²SCAN, and a calculation can end in one that is up to 0.1 eV per atom above the lowest, with another gap and another ranking of the magnetic orders.", "The moments on protactinium are the spins alone, without the orbital moment, which opposes the spin and is usually as large or larger. The real moments on protactinium, and their order, may be quite different, or they may vanish.", "r²SCAN can give a metal moments that are too large, or that the real one lacks, and can choose the wrong order."], "caution": "Some of these results are doubtful; see the notes after them.", "structure": {"cell": {"a": 3.85, "c": 28.711}, "sites": [["Ba", "2a", 0, 0, 0], ["Pa", "4e", 0, 0, 0.2016], ["Pa", "4e", 0, 0, 0.3969], ["O", "4d", 0, 0.5, 0.25], ["O", "8g", 0, 0.5, 0.0654], ["O", "8g", 0, 0.5, 0.1566]], "relaxed_in": "r²SCAN", "starting_structure": "a calculated one from the Alexandria database"}, "values": {"magnetic_order": "ferromagnetic", "kind_of_order_is_decided_in_this_method": false, "net_moment_μB_per_formula_unit": 1.74, "magnetisation_T": 0.095, "site_moments_μB": {"Pa1": 0.52, "Pa2": 0.12}, "spin_polarisation_at_fermi_level_percent": 62, "with_spin_orbit": {"sizes_of_spin_moments_μB": {"Pa": {"from": 0.07, "to": 0.35}}, "net_spin_moment_μB_per_formula_unit": 1.16}, "without_it_on_the_same_k_points": {"sizes_of_spin_moments_μB": {"Pa": {"from": 0.12, "to": 0.52}}, "net_spin_moment_μB_per_formula_unit": 1.71}, "list_of_orders": [{"order": "spins opposed in none of the Pa1–Pa1 pairs at 3.85 Å, none at 3.89 Å and all at 11.58 Å", "energy_meV_per_magnetic_atom": -0.5}, {"order": "parallel spins", "energy_meV_per_magnetic_atom": 0}, {"order": "spins opposed in none of the Pa1–Pa1 pairs at 3.85 Å, all at 3.89 Å and all at 11.58 Å", "energy_meV_per_magnetic_atom": 10.7}, {"order": "spins opposed in none of the Pa1–Pa1 pairs at 3.85 Å, all at 3.89 Å and none at 11.58 Å", "energy_meV_per_magnetic_atom": 10.8}, {"order": "spins opposed in all of the Pa1–Pa1 pairs at 3.85 Å, half at 3.89 Å and none at 11.58 Å (0.3 μB on Pa)", "energy_meV_per_magnetic_atom": 26}]}, "ground_state": {"method": "r²SCAN", "program": "dft", "energy_above_hull_meV_per_atom": 12}, "notes_on_the_results": {"notes": ["By their coarse meshes of k-points, the list's energies can be several meV off.", "The magnetic order is undecided, since the lowest states are too close to rank with confidence. One of them has opposed spins and no net moment, and the values are for another.", "No state is clearly lower than this one, of those found from 15 collinear starts. The list's distances and energies, per magnetic atom, are from rougher runs with fewer k-points, on the structure relaxed from parallel spins. With the full k-points, and relaxed only where that promised a gain, the best other state lies 0.2 meV per magnetic atom lower. That is so slight that parallel spins are shown by convention. The list leaves out further states, from +16.2 up. The atoms that count as magnetic here are half of the Pa.", "The ground state's Fermi level lies about 0.5 eV above a gap of about 2.3 eV, with 2 electrons between them for every 15 atoms. It isn't a half-metal: the minority spin has a gap of 2.47 eV, but the Fermi level lies 0.29 eV above it. r²SCAN puts the filled 5f levels of protactinium too high and the empty ones too low, which can close a gap, and then makes its magnetic order and spin polarisation unreliable. Such salts are usually insulators, so the real crystal may well have a gap.", "Spin–orbit coupling takes the ground state's density of states at the Fermi level from 0.30 to 0.53 per eV per atom. So large a change may come from a sharp peak, and is then unreliable."]}}